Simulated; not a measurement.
{"formula": "AmHP4O12", "space_group": "P-1", "property": "Bader charges", "method": {"name": "r²SCAN, with Bader's analysis of the density", "program": "our DFT code", "known_error": "In our tests on over 100 crystals, our DFT code's and VASP's mean charges of an element differed by 0.01 e in the median, and by about 0.3 e at most, in perchlorates, where our DFT code's match a calculation with all the electrons."}, "notes": ["Sites are numbered by element in the order of the structure's list, and are given only where an element's atoms differ by 0.05 e or more.", "A Bader charge is not an oxidation state: in a salt it's usually smaller, and in an alloy it also counts how the atoms share the space.", "Our own script averages the atoms' charges, and gives any maximum of the density on a bond between two like atoms of a non-metal or metalloid to those atoms.", "The values leave out spin–orbit coupling.", "The remaining notes are on the crystal's structure and ground state.", "Nearly all the compounds of Am from which the hull is built are copies of like elements' compounds, so a missing competing phase is likelier than usual.", "A partly filled 5f shell has several states in r²SCAN, and a calculation can end in one that is up to 0.1 eV per atom above the lowest, with another gap and another ranking of the magnetic orders. In our tests against measurement, r²SCAN bound trivalent americium too weakly, by about 0.8 eV for each Am atom, and tetravalent by 0.4. So it can make americium divalent where it really isn't.", "The ground state's moments on americium are the spins alone, without the orbital moments that spin–orbit coupling brings. In trivalent americium, the usual kind, the orbital moment cancels the spin, so americium may really have no moment.", "r²SCAN puts the filled 5f levels of americium too high and the empty ones too low, so the real gap may be much wider than r²SCAN's, as it was by 1.5 to 2 eV in our tests of three dioxides.", "With spin–orbit coupling a gap in r²SCAN is usually too narrow, so it needn't be nearer the real one than the gap without.", "r²SCAN can choose the wrong magnetic order, or give one to a crystal that really has none."], "caution": "The crystal's structure or ground state is in some doubt; see the notes after the results.", "values": {"mean_charges_e": {"Am": 2.33, "H": 0.68, "P": 3.89, "O": -1.55}, "charges_of_unlike_sites_e": {"O1": -1.53, "O2": -1.53, "O3": -1.53, "O4": -1.6, "O5": -1.6, "O6": -1.53, "O7": -1.52, "O8": -1.52, "O9": -1.53, "O10": -1.6, "O11": -1.46, "O12": -1.6}, "mean_basin_volumes_Å3": {"Am": 17.9, "H": 1.4, "P": 2.8, "O": 16.5}}, "structure": {"cell": {"a": 7.203, "b": 8.61, "c": 8.953, "alpha": 99.16, "beta": 112.29, "gamma": 106.88}, "sites": [["Am", "2i", 0.0947, 0.263, 0.2594], ["H", "2i", 0.4805, 0.8569, 0.7479], ["P", "2i", 0.0753, 0.3808, 0.6597], ["P", "2i", 0.2163, 0.192, 0.8952], ["P", "2i", 0.3824, 0.7147, 0.4168], ["P", "2i", 0.4261, 0.873, 0.155], ["O", "2i", 0.0586, 0.0268, 0.763], ["O", "2i", 0.0995, 0.5621, 0.697], ["O", "2i", 0.1669, 0.3141, 0.5525], ["O", "2i", 0.172, 0.349, 0.8404], ["O", "2i", 0.1766, 0.7442, 0.4226], ["O", "2i", 0.1945, 0.8075, 0.0325], ["O", "2i", 0.2455, 0.2166, 0.0714], ["O", "2i", 0.3168, 0.5431, 0.3013], ["O", "2i", 0.4484, 0.2326, 0.404], ["O", "2i", 0.454, 0.2289, 0.9041], ["O", "2i", 0.4381, 0.9367, 0.8088], ["O", "2i", 0.4646, 0.8588, 0.3372]], "relaxed_in": "r²SCAN", "starting_structure": "a guess, made by putting other elements into another crystal's structure, with its cell estimated from like compounds, by learned potentials and a fit to DFT's volumes"}, "ground_state": {"method": "r²SCAN", "program": "our DFT code", "energy_above_hull_meV_per_atom": 0, "magnetic_order": "ferromagnetic", "kind_of_order_is_decided_in_this_method": false}, "notes_on_the_results": {"notes": ["The basins leave out 2% of the cell, where the density is under 0.001 electrons per bohr³.", "The remaining notes are on the crystal's structure and ground state.", "The magnetic order is undecided, since the lowest states are too close to rank with confidence."]}, "run_times": {"this_property": ["Our DFT code, r²SCAN single point with Bader charges (36 atoms, 80 k-points, spin-polarised): 4.0 min on 16 vCPUs (Intel Xeon)."]}}